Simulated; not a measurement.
{"formula": "La2Au4Ga3Sn", "space_group": "P-4m2", "property": "plasma frequency and Fermi velocity", "method": {"name": "r²SCAN", "program": "The DFT code and BoltzTraP2 26.3.1", "known_error": "In our tests on 28 metals, its plasma frequencies missed the measured ones by 13% in the median and were mostly too high, most of all in the magnets Fe and FeSn, at 1.7 and 2.6 times the measured."}, "notes": ["BoltzTraP2 interpolated the bands from 252 irreducible k-points. The sums over the Fermi surface are at 300 K, without spin–orbit coupling. The plasma frequency is Drude's, unscreened. All electrons are taken to have one mean free path λ, which isn't calculated. Correlations that make electrons heavier are left out."], "structure": {"cell": {"a": 4.483, "c": 10.814}, "sites": [["La", "2g", 0, 0.5, 0.2384], ["Au", "1a", 0, 0, 0], ["Au", "1b", 0.5, 0.5, 0], ["Au", "2g", 0, 0.5, 0.6433], ["Ga", "1c", 0.5, 0.5, 0.5], ["Ga", "2g", 0, 0.5, 0.8753], ["Sn", "1d", 0, 0, 0.5]], "relaxed_in": "r²SCAN", "starting_structure": "a calculated one from the Alexandria database"}, "values": {"plasma_frequency_eV": 4.95, "rms_fermi_velocity_1e5_m_per_s": 6.7, "resistivity_times_mean_free_path_1e-16_ohm_m2": 14.2, "lowest_plasma_frequency_eV": 4.18, "highest_plasma_frequency_eV": 5.29, "resistivity_times_mean_free_path_along_best_axis_1e-16_ohm_m2": 12.5, "resistivity_times_mean_free_path_along_worst_axis_1e-16_ohm_m2": 19.4}, "ground_state": {"method": "r²SCAN", "program": "dft", "energy_above_hull_meV_per_atom": 11, "magnetic_order": "none"}, "notes_on_the_results": {"notes": ["The plasma frequency is 5.29 eV in the ab plane and 4.18 along c, with a root mean square of 4.95. On their own k-mesh, these sums have 0.45 states per eV and atom at the Fermi level.", "The resistivity times λ is 12.5 × 10⁻¹⁶ Ω m² in the ab plane and 19.4 along c, with a harmonic mean of 14.2."]}, "run_times": {"this_property": ["r²SCAN single point with band energies (10 atoms, 196 k-points, bands at 50 k-points): 31 s on 4 vCPUs (AMD EPYC).", "r²SCAN single point with band energies, 4 runs (10 atoms, 196 k-points): from 16 s (bands at 105 k-points) to 47 s (bands at 320 k-points) on 16 vCPUs (AMD EPYC), summing to 2.1 min.", "BoltzTraP2, band interpolation and Boltzmann transport, 3 runs (10 atoms, 6 bands): from 5 s (50 irreducible k-points) to 7 s (252 irreducible k-points) on 4 vCPUs (AMD EPYC), summing to 17 s.", "Together these used 37 vCPU-minutes."]}}